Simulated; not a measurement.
{"formula": "ScRu2Sn", "space_group": "P4/mmm", "property": "plasma frequency and Fermi velocity", "method": {"name": "r²SCAN", "program": "The DFT code and BoltzTraP2 26.3.1", "known_error": "In our tests on 28 metals, its plasma frequencies missed the measured ones by 13% in the median and were mostly too high, most of all in the magnets Fe and FeSn, at 1.7 and 2.6 times the measured."}, "notes": ["BoltzTraP2 interpolated the bands from 288 irreducible k-points. The sums over the Fermi surface are at 300 K, without spin–orbit coupling. The plasma frequency is Drude's, unscreened. All electrons are taken to have one mean free path λ, which isn't calculated. Correlations that make electrons heavier are left out."], "structure": {"cell": {"a": 3.225, "c": 6.3}, "sites": [["Sc", "1a", 0, 0, 0], ["Ru", "2h", 0.5, 0.5, 0.2576], ["Sn", "1b", 0, 0, 0.5]], "relaxed_in": "r²SCAN", "starting_structure": "a calculated one from the Open Quantum Materials Database"}, "values": {"plasma_frequency_eV": 4.72, "rms_fermi_velocity_1e5_m_per_s": 5.45, "resistivity_times_mean_free_path_1e-16_ohm_m2": 14.0, "lowest_plasma_frequency_eV": 4.5, "highest_plasma_frequency_eV": 4.82, "resistivity_times_mean_free_path_along_best_axis_1e-16_ohm_m2": 13.4, "resistivity_times_mean_free_path_along_worst_axis_1e-16_ohm_m2": 14.3}, "ground_state": {"method": "r²SCAN", "program": "dft", "energy_above_hull_meV_per_atom": 90, "magnetic_order": "none"}, "notes_on_the_results": {"notes": ["The plasma frequency is 4.82 eV in the ab plane and 4.50 along c, with a root mean square of 4.72. On their own k-mesh, these sums have 0.47 states per eV and atom at the Fermi level.", "The resistivity times λ is 14.3 × 10⁻¹⁶ Ω m² in the ab plane and 13.4 along c, with a harmonic mean of 14.0.", "The remaining notes are on the crystal's structure and ground state.", "The crystal lies 90 meV per atom above another structure of this formula, one from the Materials Project in space group Fm-3m."]}, "run_times": {"this_property": ["r²SCAN single point with band energies, 3 runs (4 atoms, 648 k-points): from 9 s (bands at 108 k-points) to 14 s (bands at 320 k-points) on 4 vCPUs (Intel Xeon), summing to 35 s.", "BoltzTraP2, band interpolation and Boltzmann transport, 2 runs (4 atoms, 5 bands): 19 s (108 irreducible k-points) and 19 s (288 irreducible k-points) on 4 vCPUs (Intel Xeon).", "Together these used 4.9 vCPU-minutes."]}}